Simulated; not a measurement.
{"formula": "Na5LiCl6", "space_group": "C2/m", "property": "orbital make-up of the electronic states", "method": {"name": "r²SCAN, with Löwdin's projections of the states", "program": "our DFT code", "known_error": "In our tests on 61 crystals, our DFT code and VASP agreed within 0.05 eV on a centre and 1 point on a share nine times in ten, but another choice of orbitals often changes a share by 10 to 60% of itself, and typically moves a centre by 0.1 eV, or by 0.3 for an early metal's d and 0.7 for a metal's p."}, "notes": ["Our DFT code projects the states on free atoms' orbitals, made orthogonal by Löwdin's method, and our own script averages over energy, so counts and shares are approximate.", "A shell's centre is the mean energy of the middle 80% of its filled states, over all its element's atoms, and its marks are the means around their 10% and 90% points. Its count includes its share of the bonds, so a formally empty shell has one too.", "Energies are from the valence-band top, and states are counted down to −17 eV. A shell may have gaps between its marks, so its centre is a mean and needn't be a level. Weight in a distant band can pull a mark far out, and the centre too.", "The shares of the highest filled and the lowest empty state are means over any states that are degenerate with them. Those within 0.3 eV can differ, since a flatter band nearby can outweigh that state.", "The remaining notes are on the crystal's structure and ground state.", "The gap of a halide in r²SCAN is typically 25 to 35% too narrow, by our tests."], "caution": "Some of these results are doubtful; see the notes after them.", "structure": {"cell": {"a": 6.779, "b": 11.748, "c": 6.774, "beta": 109.46}, "sites": [["Na", "2a", 0, 0, 0], ["Na", "4g", 0, 0.3323, 0], ["Na", "4h", 0, 0.1665, 0.5], ["Li", "2d", 0, 0.5, 0.5], ["Cl", "4i", 0.2597, 0, 0.7406], ["Cl", "8j", 0.2429, 0.3386, 0.7446]], "relaxed_in": "r²SCAN", "starting_structure": "a calculated one from the Alexandria database"}, "values": {"filled_shells": {"Cl 3p": {"electrons_per_atom": 5.8, "centre_eV": -0.86, "lower_mark_eV": -1.7, "upper_mark_eV": -0.2}}, "shares_within_0.3_eV_of_the_valence_band_top_percent": {"Cl 3p": 99, "the rest": 1}, "shares_within_0.3_eV_of_the_conduction_band_bottom_percent": {"Cl 3p": 2, "the rest": 98}, "shares_of_the_highest_filled_state_percent": {"Cl 3p": 100}, "shares_of_the_lowest_empty_state_percent": {"the rest": 100}}, "ground_state": {"method": "r²SCAN", "program": "our DFT code", "energy_above_hull_meV_per_atom": 10, "magnetic_order": "none"}, "notes_on_the_results": {"notes": ["The rest of the states lies in shells that aren't named, such as most elements' outer s, or in no orbital, as between the atoms. At the conduction-band bottom it is so large that the named shells are a poor description. Most metals' empty p shells aren't projected on, so their neighbours' counts and shares take in part of that weight."]}, "run_times": {"this_property": ["Our DFT code, r²SCAN single point with density of states (12 atoms, 100 k-points, 900-point k-mesh for the density of states): 35 s on 16 vCPUs (Intel Xeon)."]}}